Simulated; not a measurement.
{"formula": "GdYI6", "space_group": "C2", "property": "Mössbauer parameters", "of": {"nucleus": "155Gd"}, "method": {"name": "r²SCAN+rVV10", "program": "dft", "known_error": "In our tests its isomer shifts missed 17 measured ones by 0.02 mm/s on average, of a range of 0.7."}, "notes": ["The parameters are for atoms at rest. Velocities are for the γ ray of 86.5 keV. The coupling is eQVzz, for the ground level's tabulated quadrupole moment Q of +1270 mb (Stone, IAEA, INDC(NDS)-0833, 2021).", "The isomer shift is against a source in SmPd₃, from the density at the nucleus by a straight line that is fitted to the measured shifts of 17 sites. Thirteen of those sites are in closely related silicides, and none is in an oxide. In our tests on three metals, Vzz was 0.4 to 1.6 times the measured one.", "Spin–orbit coupling is left out, which can move the gradients at and beside Gd and I. In our tests it moved some heavy elements' by next to nothing, and Bi's in Bi₂Se₃ by over half.", "The gradients are those of the magnetic state, whose order, uneven filling of the orbitals or slight distortion can give a site a gradient or an asymmetry that the structure's symmetry forbids.", "The remaining notes are on the crystal's structure and ground state.", "The gap of a halide in r²SCAN+rVV10 is typically 25 to 35% too narrow, by our tests.", "With spin–orbit coupling a gap in r²SCAN+rVV10 is usually too narrow, so it needn't be nearer the real one than the gap without.", "r²SCAN+rVV10 can choose the wrong magnetic order, or give one to a crystal that really has none."], "caution": "The crystal's structure or ground state is in some doubt; see the notes after the results.", "values": {"sites": {"Gd": {"isomer_shift_mm_per_s": 0.53, "quadrupole_coupling_mm_per_s": 0.05, "Vzz_1e21_V_per_m2": 0.125, "asymmetry": 0.61, "Vzz_axis": "at 50° to its shortest bond (to I)"}}}, "structure": {"cell": {"a": 7.535, "b": 13.038, "c": 7.435, "beta": 109.68}, "sites": [["Gd", "2a", 0, 0, 0], ["Y", "2a", 0, 0.6669, 0], ["I", "4c", 0.2401, 0.8322, 0.254], ["I", "4c", 0.2447, 0.6636, 0.7504], ["I", "4c", 0.2483, 0.0048, 0.7499]], "relaxed_in": "r²SCAN+rVV10", "starting_structure": "a calculated one from the Open Quantum Materials Database"}, "ground_state": {"method": "r²SCAN+rVV10", "program": "dft", "energy_above_hull_meV_per_atom": 3, "magnetic_order": "ferromagnetic", "kind_of_order_is_decided_in_this_method": false}, "notes_on_the_results": {"notes": ["No hyperfine field is given, since in our tests at Eu and Gd its contact part was 3 to 8 times the whole measured field.", "The remaining notes are on the crystal's structure and ground state.", "The magnetic order is undecided, since the lowest states are too close to rank with confidence. The spins lie 7.4 Å or more apart and hardly couple, so they would be paramagnetic at all but the lowest temperatures."]}, "run_times": {"this_property": ["r²SCAN+rVV10 single point with electric field gradients (8 atoms, 150 k-points, spin-polarised): 2.4 min on 16 vCPUs (Intel Xeon)."]}}